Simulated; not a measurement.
{"formula": "PdMo(NH3)4O4", "space_group": "I4_1/amd", "property": "spin–orbit splittings at the band edges", "method": {"name": "r²SCAN with spin–orbit coupling", "program": "dft", "known_error": "In our tests on 11 semiconductors with no atom heavier than tellurium, r²SCAN's split-off energies were typically 5% under the measured ones (in Carrier and Wei, arXiv:cond-mat/0403409), while its gaps are usually too narrow, and its spin splittings have had only one test against measurement (Sakano et al., arXiv:1205.3005)."}, "notes": ["The bands, and so the gap, were made self-consistent with spin–orbit coupling, with no atom moved.", "The crystal has an inversion, which with time reversal keeps every level twofold, so no band's spins are split.", "Coordinates of k are in the reciprocal axes of the conventional cell.", "The remaining notes are on the crystal's structure and ground state.", "In a crystal of molecules, the gap in r²SCAN+rVV10 was typically 35 to 45% narrower than by G₀W₀ in our tests."], "structure": {"origin_choice": 2, "cell": {"a": 7.394, "c": 15.436}, "sites": [["Pd", "4a", 0, 0.75, 0.125], ["Mo", "4b", 0, 0.25, 0.375], ["O", "16h", 0, 0.0538, 0.3094], ["N", "16h", 0, 0.0264, 0.1254], ["H", "16h", 0, 0.0614, 0.19], ["H", "32i", 0.1113, 0.0835, 0.0968]], "relaxed_in": "r²SCAN+rVV10", "starting_structure": "a measured one from the Crystallography Open Database"}, "values": {"r²SCAN_gap_without_the_coupling_eV": 3.49, "r²SCAN_gap_with_the_coupling_eV": 3.44, "valence_top_at": "near k = (0.25, 0.25, 0)", "conduction_bottom_at": "Γ", "valence_spin_splitting_meV": 0, "valence_spin_splitting_coefficient_α_eV_Å": 0, "conduction_spin_splitting_meV": 0, "conduction_spin_splitting_coefficient_α_eV_Å": 0}, "ground_state": {"method": "r²SCAN+rVV10", "program": "dft", "energy_above_hull_meV_per_atom": 0, "magnetic_order": "none"}, "notes_on_the_results": {"notes": ["Without the coupling, neither edge is a threefold level that lies clear of the other bands, so no split-off energy is given."]}, "run_times": {"this_property": ["r²SCAN single point (44 atoms, 3×3×3 k-mesh): 13 s on 4 vCPUs (Intel Xeon).", "r²SCAN single point (44 atoms, 5×5×5 k-mesh): 5 s on 16 vCPUs (AMD EPYC).", "r²SCAN single point with band energies, 3 runs (44 atoms, 3×3×3 k-mesh): from 9 s (bands at 21 k-points) to 14 s (bands at 10 k-points) on 16 vCPUs (Intel Xeon), summing to 35 s.", "r²SCAN single point with band energies (44 atoms, 3×3×3 k-mesh, bands at 5 k-points): 14 s on 4 vCPUs (Intel Xeon).", "r²SCAN+SOC single point with band energies (44 atoms, 3×3×3 k-mesh, with a search for the band edges over many further k-points): 28 s on 16 vCPUs (Intel Xeon).", "Together these used 20 vCPU-minutes."]}}